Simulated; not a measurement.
{"formula": "Sr2BiCmO6", "space_group": "P2_1/c", "property": "electric field gradients and quadrupole couplings", "method": {"name": "r²SCAN", "program": "dft", "known_error": "In our tests on 74 crystals, none a known magnet or with a U, 83 quadrupole couplings lay typically 10% from the measured ones, but small ones can be far off, and in four salts with nearly degenerate d orbitals Fe's Mössbauer splittings were mostly 1.6 to 3 times too large."}, "notes": ["The gradients are for atoms at rest. Vzz is the tensor's principal value of largest size. A coupling is the size of eQVzz/h, for the isotope's tabulated quadrupole moment Q (Stone, IAEA, INDC(NDS)-0833, 2021, and for Bi arXiv:2503.19488). A site's number counts its element's sites in the structure's order. The gradients are calculated with harder PAW data than usual, which can change the gradients at elements other than Bi by about a tenth.", "Spin–orbit coupling is left out, which can move the gradients at and beside Bi and Cm. In our tests it moved some heavy elements' by next to nothing, and Bi's in Bi₂Se₃ by over half.", "The gradients are those of the magnetic state, whose order, uneven filling of the orbitals or slight distortion can give a site a gradient or an asymmetry that the structure's symmetry forbids. Where it makes a site's atoms differ, the largest is given. An NQR line leaves out the hyperfine field of that order, which would split it.", "The remaining notes are on the crystal's structure and ground state.", "Nearly all the compounds of Cm from which the hull is built are copies of like elements' compounds, so a missing competing phase is likelier than usual.", "The ground state's band edges weren't searched for again with spin–orbit coupling, so its gap with that may be too wide. The ground state's two gaps alone don't show whether spin–orbit coupling has inverted the bands.", "The gap in r²SCAN is typically 20 to 30% too narrow, by our tests.", "With spin–orbit coupling a gap in r²SCAN is usually too narrow, unless the bands are inverted, so it needn't be nearer the real one than the gap without.", "r²SCAN can choose the wrong magnetic order, or give one to a crystal that really has none."], "structure": {"cell": {"a": 5.948, "b": 6.106, "c": 10.353, "beta": 124.84}, "sites": [["Sr", "4e", 0.2374, 0.0472, 0.7503], ["Bi", "2a", 0, 0, 0], ["Cm", "2d", 0.5, 0, 0.5], ["O", "4e", 0.1339, 0.2154, 0.4442], ["O", "4e", 0.2346, 0.6942, 0.449], ["O", "4e", 0.338, 0.0388, 0.2378]], "relaxed_in": "r²SCAN", "starting_structure": "a guess, made by putting other elements into another crystal's structure, with its cell estimated from like compounds, by learned potentials and a fit to DFT's volumes"}, "values": {"sites": {"Sr": {"Vzz_1e21_V_per_m2": -5.35, "asymmetry": 0.19, "isotope": "87Sr", "quadrupole_coupling_size_MHz": 39.5, "highest_NQR_line_MHz": 6.56}, "Bi": {"Vzz_1e21_V_per_m2": 3.95, "asymmetry": 0.76, "Vzz_axis": "at 67° to its shortest bond (to O)", "isotope": "209Bi", "quadrupole_coupling_size_MHz": 40.3, "highest_NQR_line_MHz": 6.39}, "Cm": {"Vzz_1e21_V_per_m2": null}, "O1": {"Vzz_1e21_V_per_m2": 8.53, "asymmetry": 0.22, "isotope": "17O", "quadrupole_coupling_size_MHz": 5.28, "highest_NQR_line_MHz": 1.57}, "O2": {"Vzz_1e21_V_per_m2": 8.58, "asymmetry": 0.21, "isotope": "17O", "quadrupole_coupling_size_MHz": 5.31, "highest_NQR_line_MHz": 1.58}, "O3": {"Vzz_1e21_V_per_m2": 8.75, "asymmetry": 0.05, "isotope": "17O", "quadrupole_coupling_size_MHz": 5.42, "highest_NQR_line_MHz": 1.62}}}, "ground_state": {"method": "r²SCAN", "program": "dft", "energy_above_hull_meV_per_atom": 0, "magnetic_order": "antiferromagnetic"}, "notes_on_the_results": {"notes": ["In 10²¹ V/m², Vzz comes out as +8.25 (asymmetry 0.73) at Cm. That isn't given as a value, since the f shell may be partly filled, and this calculation can't be relied on for which of its orbitals are filled.", "By Löwdin's projections, Bi's p orbital along the axis of Vzz holds 0.56 electrons, and the two across it 0.57 each on average. These counts move charge from anions to cations, so they compare only between sites with like neighbours, and to about 0.03 electron. In our tests an imbalance of under 0.2 electron followed the gradient poorly."]}, "run_times": {"this_property": ["r²SCAN single point with electric field gradients (40 atoms, 63 k-points, spin-polarised, 800 eV cutoff): 3.2 min on 16 vCPUs (AMD EPYC).", "r²SCAN single point (40 atoms, 63 k-points, spin-polarised): 57 s on 16 vCPUs (AMD EPYC).", "Together these used 67 vCPU-minutes."]}}